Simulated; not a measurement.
{"formula": "MgPd4Zn5", "space_group": "P4/mmm", "property": "relaxed structure and formation energy", "method": {"name": "r²SCAN", "program": "dft", "known_error": "On alloys and other crystals with few anions or none in our tests, it missed measured formation enthalpies by 0.05 eV per atom and volumes by 1.5% on average. Its competing phases and elements may have used any of our builds. Put on one zero, their energies agreed within 0.13 meV per atom in nine of ten, but about one magnetic run in fifty ended in another state."}, "notes": ["A learned potential took the relaxation's first steps, and DFT finished it. No distortion of lower symmetry was looked for, except any that an order of spins or orbitals brings, so the crystal may be unstable against one.", "The hull is built from a list of measured and predicted phases of these elements, in the same method. Most of those were relaxed by a learned potential and then loosely by DFT, which in a few left the potential's cell as it was.", "In our tests the cohesive energies of 22 transition metals missed by 0.4 eV per atom on average, and a compound carries its elements' errors in proportion.", "The states at the Fermi level are averaged over about 0.1 eV.", "A label such as Pd1 counts that element's sites, in the structure's order.", "The formation energy is relative to hcp Mg, fcc Pd (ferromagnetic in r²SCAN, unlike the real metal; the moments lower that metal by about 10 meV per Pd atom) and hcp Zn.", "Our list of phases has no other structure of this formula, so none was compared."], "caution": "Some of these results are doubtful; see the notes after them.", "structure": {"cell": {"a": 3.1, "c": 15.077}, "sites": [["Mg", "1a", 0, 0, 0], ["Pd", "2g", 0, 0, 0.2074], ["Pd", "2g", 0, 0, 0.4031], ["Zn", "1d", 0.5, 0.5, 0.5], ["Zn", "2h", 0.5, 0.5, 0.1144], ["Zn", "2h", 0.5, 0.5, 0.3054]], "relaxed_in": "r²SCAN", "before_relaxation": {"source": "a calculated one from the Alexandria database", "space_group": "P4/mmm", "cell": {"a": 3.139, "c": 15.197}, "sites": [["Mg", "1a", 0, 0, 0], ["Pd", "2g", 0, 0, 0.2059], ["Pd", "2g", 0, 0, 0.4026], ["Zn", "1d", 0.5, 0.5, 0.5], ["Zn", "2h", 0.5, 0.5, 0.1123], ["Zn", "2h", 0.5, 0.5, 0.3048]]}}, "values": {"formation_energy_eV_per_atom": -0.485, "energy_above_hull_meV_per_atom": 55, "cohesive_energy_eV_per_atom": 3.03, "band_gap_eV": 0.0, "states_at_fermi_level_per_eV_per_atom": 0.3, "unenhanced_sommerfeld_coefficient_mJ_per_K2_per_mol_of_atoms": 0.71, "density_g_per_cm3": 8.91, "volume_Å3_per_atom": 14.49, "magnetic_order": "none", "dimensions_of_bonding": 3, "is_polar": false, "nearest_neighbours_Å": {"Pd–Zn": 2.6, "Mg–Zn": 2.79}, "neighbours": {"Mg": "8 Zn at 2.79 Å, 4 Mg at 3.10 Å and 2 Pd at 3.13 Å", "Pd1": "8 Zn (4 at 2.60 and 4 at 2.64 Å), 5 Pd (1 at 2.95 and 4 at 3.10 Å) and 1 Mg at 3.13 Å", "Pd2": "8 Zn (4 at 2.63 and 4 at 2.64 Å) and 6 Pd (1 at 2.92, 1 at 2.95 and 4 at 3.10 Å)", "Zn1": "8 Pd at 2.63 Å and 6 Zn (2 at 2.93 and 4 at 3.10 Å)", "Zn2": "4 Pd at 2.60 Å, 4 Mg at 2.79 Å and 5 Zn (1 at 2.88 and 4 at 3.10 Å)", "Zn3": "8 Pd at 2.64 Å and 6 Zn (1 at 2.88, 1 at 2.93 and 4 at 3.10 Å)"}, "lowest_mixture_of_other_formulas": [{"formula": "PdZn", "space_group": "P4/mmm", "share_of_atoms": 0.7, "formation_energy_eV_per_atom": -0.596, "structure_is_from": "the Materials Project"}, {"formula": "Mg2PdZn3", "space_group": "R-3m", "share_of_atoms": 0.3, "formation_energy_eV_per_atom": -0.409, "structure_is_from": "Alexandria"}], "energy_above_that_mixture_meV_per_atom": 55}, "notes_on_the_results": {"notes": ["In a separate calculation of its elastic constants at 0 K, a strain lowered the structure's energy, so it came out mechanically unstable. These values are for it undistorted.", "No lower state came from starting with parallel spins."]}, "run_times": {"relaxation_and_ground_state": ["The learned potential PET-MAD, first guess at the structure, which DFT may not use (10 atoms): 14 s on 4 vCPUs (AMD EPYC).", "r²SCAN single point, 5 runs (10 atoms): from 9 s (256 k-points, light settings) to 19 s (256 k-points, spin-polarised, light settings) on 4 vCPUs (AMD EPYC), summing to 78 s.", "r²SCAN relaxation, 2 runs (10 atoms): 9 s (676 k-points, 4 steps) and 10 s (288 k-points, 5 steps) on 16 vCPUs (AMD EPYC).", "r²SCAN single point with band energies (10 atoms, 324 k-points, bands at 162 k-points): 10 s on 16 vCPUs (AMD EPYC).", "Together these used 14 vCPU-minutes."]}}